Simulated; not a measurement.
{"formula": "Bi2Te3", "space_group": "R-3m", "property": "point defect", "of": {"defect": "Te vacancy", "site": ["Te", "6c", 0, 0, 0.2141]}, "method": {"name": "DD-RSH-CAM supercell at one k-point, with the atoms relaxed from where r²SCAN+rVV10 left them after a search in PBEsol, and corrected for its size, with r²SCAN+rVV10's changes of energy in a larger supercell of 95 atoms", "program": "VASP 6.6.1, with our DFT code for the band gap and the permittivities, and pydefect 0.10.1 for the correction", "known_error": "Seven anion vacancies' levels were 0.2 eV from measured ones on average; those tests had no larger supercell and no relaxation in the hybrid."}, "notes": ["An element's sites are numbered in the order in which the structure lists them.", "The remaining notes are on the crystal's structure and ground state.", "The ground state's two gaps alone don't show whether spin–orbit coupling has inverted the bands.", "Without spin–orbit coupling, the gap in r²SCAN+rVV10 of a compound of Pb, Bi or Po can be far wider than the real one, as it is in PbTe and Bi₂Te₃.", "With spin–orbit coupling a gap in r²SCAN+rVV10 is usually too narrow, unless the bands are inverted, so it needn't be nearer the real one than the gap without."], "caution": "Some of these results are doubtful; see the notes after them.", "structure": {"cell": {"a": 4.393, "c": 31.468}, "sites": [["Bi", "6c", 0, 0, 0.3982], ["Te", "3a", 0, 0, 0], ["Te", "6c", 0, 0, 0.2141]], "relaxed_in": "r²SCAN+rVV10", "starting_structure": "a measured one from the Crystallography Open Database"}, "values": {"host_band_gap_eV": 0.72, "stable_charges": null, "transition_levels": [{"charges": "+2/0", "above_valence_band_eV": null, "below_conduction_band_eV": null}]}, "ground_state": {"method": "r²SCAN+rVV10", "program": "our DFT code", "energy_above_hull_meV_per_atom": 0, "magnetic_order": "none"}, "notes_on_the_results": {"notes": ["Charges from +2 to 0 were calculated, in a supercell of 50 atoms whose images lie 11.6 Å apart. There, at one mean-value k-point, away from Γ, VASP relaxed 14 defect structures with PBEsol, and then, with r²SCAN+rVV10, the best at each charge that the defect held. A relaxation stops, often at its first step in the second functional, once it is predicted to gain under 4 meV more in the first or 8 meV in the second, and that gain is counted. One that runs out of steps may have up to 50 meV left. The size correction (after Kumagai and Oba) uses a static permittivity of 23 to 101 by axis. Each of two sites of Te had its own search through the charges. The numbers here are for the site Te2, on which the defect costs least in r²SCAN+rVV10, to within 0.1 eV, in mid-gap.", "VASP then relaxed the perfect cell and three of the defect's structures in DD-RSH-CAM, on the same lattice but without dispersion forces. The perfect cell's atoms moved by up to 0.03 Å, which gained 0.02 eV, and the defect's structures were given the same moves beforehand. The valence-band top is the perfect cell's highest level, moved by r²SCAN's step from its k-point to the true top. The gap of 0.72 eV is DD-RSH-CAM's by our DFT code on r²SCAN's structure, plus the 0.01 eV by which relaxing widened it at the cell's k-point. These values leave out spin–orbit coupling, which narrows the ground state's gap by 0.63 eV. DD-RSH-CAM's share of exact exchange falls from 100% at short range to 4% at long range, which is the inverse of the crystal's electronic permittivity, and is half way between at 0.4 Å.", "With r²SCAN+rVV10, VASP also relaxed the states that are stable or nearly so in a larger supercell, of 95 atoms whose images lie 15.2 Å apart, and corrected them likewise. That changed their energies by +0.05 eV at +2, −0.06 eV at +1 and −0.12 eV at 0. DD-RSH-CAM wasn't run in that cell, and its energies at those charges are given the same changes.", "As the Fermi level rises through the gap, the defect's charge seems to go from +2 to 0. (+2/0) isn't settled: at a charge of +1, not every starting structure settled in the search for a distortion that traps its electron. Whatever that state's energy, the charges +2 and 0 cross 0.49 eV above the valence-band top and 0.23 eV below the conduction-band bottom. The charge of 0 may not be stable at all, since the state at a charge of +1 may lie lower. No negative state was found to be stable in the gap.", "Counting from the valence-band top, the study from r²SCAN+rVV10's energies, in HSE06's gap of 0.9 eV, has (+2/0) at 0.45 eV. That puts (+2/0) 0.41 eV below HSE06's conduction-band bottom.", "At a charge of +2, its 3 nearest Bi (at first 3.05 Å away) move about 0.3 Å outwards. At a charge of 0, its 3 nearest Bi (at first 3.05 Å away) move by up to 0.1 Å outwards and 0.2 Å inwards.", "In DD-RSH-CAM some of the charge is in a band at a charge of +1, so that state is left out.", "The defect's own relaxation in DD-RSH-CAM gained 0.01 eV at +2 and 0.02 eV at 0.", "No run was made at a negative charge, since the search stops where PBEsol shows no level of the defect's own for more electrons, so such a state isn't ruled out. Not every starting structure settled in the search for a distortion that traps an electron at a charge of +2, so a lower state at a charge of +1 may have been missed.", "The levels on the other site are only for information, and are from r²SCAN+rVV10's energies in the first supercell, counted from HSE06's valence-band top. On Te1 it costs 0.22 eV more in mid-gap, and has (+2/0) at 0.59 eV.", "These further numbers aren't settled. A state at a charge of +1 isn't counted, since some of the charge is in a band. If it is counted, then by DD-RSH-CAM's own states, at +2, +1 and 0, the metastable (+2/+1) lies 0.13 eV below the conduction-band bottom. The energy of so spread an electron depends on the cell. At its one k-point, the perfect crystal's lowest empty level lies 0.24 eV above the conduction-band bottom, and the electron gains up to 0.07 eV by exchange with itself.", "The study in r²SCAN has these doubts, which the hybrid hasn't tested. With the Fermi level at the conduction-band bottom, Bi on Te's site and a distant vacancy of Bi together cost 1.2 eV less, so there this vacancy may turn into such a pair. A separate search, for the crystal's doping limits, found this defect lower in the first supercell, with a formation energy at the valence-band top of 2.77 eV at a charge of −2, though perhaps on another site. So a stable charge or a level may be missing or wrong here.", "The remaining notes are on the crystal's structure and ground state.", "Learned potentials relaxed some other structures of this formula and put them higher, and DFT didn't calculate them, so one may still be lower."]}, "run_times": {"this_property": ["Our DFT code, r²SCAN DFPT permittivity and Born charges with their ground state (5 atoms, 338 k-points, 1,352-point k-mesh for the density and further k-points of its own for the field's response): 90 s on 4 vCPUs (AMD EPYC 9R45).", "Our DFT code, RPA@r²SCAN dielectric matrix at one q-point with its ground state (5 atoms, 4 k-points, 731 empty bands, 150 eV screening cutoff): 7 s on 16 vCPUs (AMD EPYC).", "Our DFT code, DD-RSH-CAM single point (5 atoms, 100 k-points): 30 s on 16 vCPUs (AMD EPYC).", "Our DFT code, DD-RSH-CAM's screened stand-in single point with band energies (5 atoms, 100 k-points, bands at 6 k-points): 78 s on 16 vCPUs (AMD EPYC).", "Our DFT code, r²SCAN single point, 2 runs (5 atoms): 4 s (64 k-points) and 5 s (338 k-points) on 4 vCPUs (AMD EPYC).", "Our DFT code, r²SCAN single point with band energies, 3 runs (5 atoms): from 5 s (144 k-points, bands at 23 k-points) to 10 s (144 k-points, bands at 94 k-points) on 4 vCPUs (AMD EPYC), summing to 21 s.", "Our DFT code, HSE06 single point with band energies (5 atoms, 100 k-points, bands at 6 k-points): 66 s on 16 vCPUs (AMD EPYC).", "Our DFT code, r²SCAN DFPT Γ-point phonons, permittivity and Born charges with their ground state (5 atoms, 338 k-points, 3,136-point k-mesh for the density and further k-points of its own for the field's response): 84 s on 16 vCPUs (AMD EPYC).", "pydefect, finite-size charge corrections, 16 runs: 2 to 3 s each on 4 vCPUs, summing to 38 s.", "Its runs, timed or not, include those on the perfect crystal, and the semilocal search for the defect's structures."]}}